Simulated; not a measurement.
{"formula": "Ti4Rh3Ir", "space_group": "P4/mmm", "property": "plasma frequency and Fermi velocity", "method": {"name": "r²SCAN", "program": "The DFT code and BoltzTraP2 26.3.1", "known_error": "In our tests on 28 metals, its plasma frequencies missed the measured ones by 13% in the median and were mostly too high, most of all in the magnets Fe and FeSn, at 1.7 and 2.6 times the measured."}, "notes": ["BoltzTraP2 interpolated the bands from 2760 irreducible k-points. The sums over the Fermi surface are at 300 K, without spin–orbit coupling. The plasma frequency is Drude's, unscreened. All electrons are taken to have one mean free path λ, which isn't calculated. Correlations that make electrons heavier are left out."], "structure": {"cell": {"a": 2.939, "c": 13.658}, "sites": [["Ti", "2g", 0, 0, 0.1246], ["Ti", "2g", 0, 0, 0.3741], ["Rh", "1c", 0.5, 0.5, 0], ["Rh", "2h", 0.5, 0.5, 0.2479], ["Ir", "1d", 0.5, 0.5, 0.5]], "relaxed_in": "r²SCAN", "starting_structure": "a calculated one from the Alexandria database"}, "values": {"plasma_frequency_eV": 5.17, "rms_fermi_velocity_1e5_m_per_s": 3.63, "resistivity_times_mean_free_path_1e-16_ohm_m2": 7.55, "lowest_plasma_frequency_eV": 4.61, "highest_plasma_frequency_eV": 6.15, "resistivity_times_mean_free_path_along_best_axis_1e-16_ohm_m2": 5.8, "resistivity_times_mean_free_path_along_worst_axis_1e-16_ohm_m2": 8.89}, "ground_state": {"method": "r²SCAN", "program": "dft", "energy_above_hull_meV_per_atom": 27, "magnetic_order": "none"}, "notes_on_the_results": {"notes": ["The plasma frequency is 4.61 eV in the ab plane and 6.15 along c, with a root mean square of 5.17. On their own k-mesh, these sums have 1.15 states per eV and atom at the Fermi level.", "The resistivity times λ is 8.89 × 10⁻¹⁶ Ω m² in the ab plane and 5.80 along c, with a harmonic mean of 7.55."]}, "run_times": {"this_property": ["r²SCAN single point with band energies, 2 runs (8 atoms, 507 k-points): 17 s (bands at 84 k-points) and 23 s (bands at 180 k-points) on 4 vCPUs (AMD EPYC).", "r²SCAN single point with band energies, 9 runs (8 atoms, 507 k-points): from 9 s (bands at 432 k-points) to 17 s (bands at 920 k-points) on 16 vCPUs (AMD EPYC), summing to 2.0 min.", "BoltzTraP2, band interpolation and Boltzmann transport, 5 runs (8 atoms): from 7 s (11 bands, 84 irreducible k-points) to 71 s (12 bands, 2,760 irreducible k-points) on 4 vCPUs (AMD EPYC), summing to 1.8 min.", "Together these used 43 vCPU-minutes."]}}